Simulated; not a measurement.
{"formula": "SrZnNi2F8", "space_group": "Cmmm", "property": "effective masses", "method": {"name": "r²SCAN+U without spin–orbit coupling or phonons, as the bare bands' conductivity masses, averaged over each edge's carriers at 300 K", "program": "The DFT code and BoltzTraP2 26.3.1"}, "notes": ["A carrier's mass is the harmonic mean over directions.", "The distance to the next band is the least at one k-point, among the states within 0.1 eV of the edge.", "The masses are averaged over magnetic domains.", "The moments are held in their order, which a real crystal may have lost at 300 K. Another order, even of nearly the same energy, can halve or double a heavy mass.", "Values are capped at 50 mₑ. A heavier mass is only rough, and the interpolation's noise can make it far too light.", "These masses can depend strongly on the U, and with the same U two codes differed by a quarter in one of our tests. Real carriers in such a crystal may hop as small polarons, which are left out.", "The remaining notes are on the crystal's structure and ground state.", "In our tests on five chlorides and bromides, the gap in r²SCAN with a U was up to 1.5 eV too narrow. We have tested no fluoride, whose gap may be several eV too narrow.", "r²SCAN+U can choose the wrong magnetic order, or give one to a crystal that really has none."], "caution": "Some of these results are doubtful; see the notes after them.", "structure": {"cell": {"a": 6.806, "b": 7.045, "c": 6.538}, "sites": [["Sr", "2a", 0, 0, 0], ["Zn", "2d", 0, 0, 0.5], ["Ni", "4l", 0, 0.5, 0.2647], ["F", "4i", 0, 0.332, 0], ["F", "4j", 0, 0.3057, 0.5], ["F", "8o", 0.21, 0, 0.2851]], "relaxed_in": "r²SCAN+U (U = 2.4 eV on Ni)", "starting_structure": "a calculated one from the Alexandria database"}, "values": {"electron_mass_mₑ": 41, "electron_masses_by_direction_mₑ": {"along b": 36, "along a": 37, "along c": "over 50"}, "electron_density_of_states_mass_mₑ": 19, "effective_density_of_conduction_states_at_300_K_per_cm3": 2.1e+21, "distance_to_the_next_conduction_band_of_its_spin_eV": 0.01, "hole_mass_mₑ": 10, "hole_masses_by_direction_mₑ": {"along a": 3.8, "along b": 40, "along c": "over 50"}, "hole_density_of_states_mass_mₑ": 16, "effective_density_of_valence_states_at_300_K_per_cm3": 1.7e+21, "distance_to_the_next_valence_band_of_its_spin_eV": 0.0}, "ground_state": {"method": "r²SCAN+U", "program": "dft", "energy_above_hull_meV_per_atom": 87, "magnetic_order": "antiferromagnetic"}, "notes_on_the_results": {"notes": ["Electrons: 36.1 mₑ along b, 37.0 along a and 54 along c, with a harmonic mean of 40.9. Their density-of-states mass, with all bands and valleys, is 19.0 mₑ. At the edge's own wavevector, the next band of its spin lies 0.10 eV higher. Among the states within 0.1 eV of the edge, that vertical distance falls to about 0.01 eV.", "Holes: 3.82 mₑ along a, 40.3 along b and 130 along c, with a harmonic mean of 10.2. Their density-of-states mass, with all bands and valleys, is 16.5 mₑ. At the edge's own wavevector, the next band of its spin lies 0.06 eV lower. Among the states within 0.1 eV of the edge, that vertical distance falls to zero.", "The magnetic cell is twice as large as the crystal's primitive cell. That folds the bands, so the next band can be the same one, brought from another wavevector."], "on_the_method": {"known_error": "We have no test on magnets or on bands as narrow as its electrons' and holes', whose masses depend strongly on the functional and the U, and whose real carriers often hop as small polarons."}}, "run_times": {"this_property": ["r²SCAN+U single point with band energies, 9 runs (24 atoms, 128 k-points, spin-polarised): from 19 s (bands at 2 k-points) to 75 s (bands at 160 k-points) on 16 vCPUs (AMD EPYC), summing to 7.9 min.", "BoltzTraP2, band interpolation and Boltzmann transport (24 atoms, 30 bands, 461 irreducible k-points): 14 s on 4 vCPUs (AMD EPYC).", "Together these used 2.1 vCPU-hours."]}}